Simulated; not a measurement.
{"formula": "Sr2Au4Zn3In", "space_group": "P-4m2", "property": "relaxed structure and formation energy", "method": {"name": "r²SCAN", "program": "dft", "known_error": "On alloys and other crystals with few anions or none in our tests, it missed measured formation enthalpies by 0.05 eV per atom and volumes by 1.5% on average. Its competing phases and elements may have used any of our builds. Put on one zero, their energies agreed within 0.13 meV per atom in nine of ten, but about one magnetic run in fifty ended in another state."}, "notes": ["A learned potential took the relaxation's first steps, and DFT finished it. No distortion of lower symmetry was looked for, except any that an order of spins or orbitals brings, so the crystal may be unstable against one.", "The values with spin–orbit coupling rest on a further run, with no atom moved. All the others leave it out.", "The hull is built from a list of measured and predicted phases of these elements, in the same method. Most of those were relaxed by a learned potential and then loosely by DFT, which in a few left the potential's cell as it was.", "In our tests the cohesive energies of 22 transition metals missed by 0.4 eV per atom on average, and a compound carries its elements' errors in proportion.", "The states at the Fermi level are averaged over about 0.1 eV.", "A label such as Au1 counts that element's sites, in the structure's order.", "The formation energy is relative to fcc Sr (ferromagnetic in r²SCAN, unlike the real metal; the moments lower that metal by about 8 meV per Sr atom), fcc Au, hcp Zn and tetragonal In.", "Our list of phases has no other structure of this formula, so none was compared."], "values": {"formation_energy_eV_per_atom": -0.567, "energy_above_hull_meV_per_atom": 12, "cohesive_energy_eV_per_atom": 2.98, "band_gap_eV": 0.0, "states_at_fermi_level_per_eV_per_atom": 0.4, "unenhanced_sommerfeld_coefficient_mJ_per_K2_per_mol_of_atoms": 0.94, "density_g_per_cm3": 9.54, "volume_Å3_per_atom": 22.18, "magnetic_order": "none", "formation_energy_with_spin_orbit_eV_per_atom": -0.577, "band_gap_with_spin_orbit_eV": 0.0, "states_at_fermi_level_with_spin_orbit_per_eV_per_atom": 0.42, "dimensions_of_bonding": 3, "is_polar": false, "nearest_neighbours_Å": {"Au–Zn": 2.54, "Au–In": 2.74, "Sr–Au": 3.39}, "neighbours": {"Sr": "8 Au (4 at 3.39 and 4 at 3.48 Å), 6 Zn (4 at 3.48 and 2 at 3.60 Å) and 2 In at 3.60 Å", "Au1 and Au2": "4 Zn at 2.60 Å, 4 Au at 3.24 Å and 4 Sr at 3.39 Å", "Au3": "3 Zn (1 at 2.54 and 2 at 2.74 Å), 2 In at 2.74 Å and 4 Sr at 3.48 Å", "Zn1": "4 Au at 2.74 Å, 4 In at 3.24 Å and 4 Sr at 3.60 Å [distorted cuboctahedron]", "Zn2": "5 Au (1 at 2.54 and 4 at 2.60 Å) and 4 Sr at 3.48 Å", "In": "4 Au at 2.74 Å, 4 Zn at 3.24 Å and 4 Sr at 3.60 Å [distorted cuboctahedron]"}, "lowest_mixture_of_other_formulas": [{"formula": "SrAu2Zn2", "space_group": "I4/mmm", "share_of_atoms": 0.75, "formation_energy_eV_per_atom": -0.558, "structure_is_from": "OQMD"}, {"formula": "SrAu2In2", "space_group": "Pnma", "share_of_atoms": 0.25, "formation_energy_eV_per_atom": -0.641, "structure_is_from": "the Materials Project"}], "energy_above_that_mixture_meV_per_atom": 12}, "structure": {"cell": {"a": 4.586, "c": 10.545}, "sites": [["Sr", "2g", 0, 0.5, 0.2368], ["Au", "1a", 0, 0, 0], ["Au", "1b", 0.5, 0.5, 0], ["Au", "2g", 0, 0.5, 0.6422], ["Zn", "1c", 0.5, 0.5, 0.5], ["Zn", "2g", 0, 0.5, 0.883], ["In", "1d", 0, 0, 0.5]], "relaxed_in": "r²SCAN", "before_relaxation": {"source": "a calculated one from the Alexandria database", "space_group": "P-4m2", "cell": {"a": 4.511, "c": 11.247}, "sites": [["Sr", "2g", 0, 0.5, 0.2382], ["Au", "1a", 0, 0, 0], ["Au", "1b", 0.5, 0.5, 0], ["Au", "2g", 0, 0.5, 0.6477], ["Zn", "1c", 0.5, 0.5, 0.5], ["Zn", "2g", 0, 0.5, 0.8773], ["In", "1d", 0, 0, 0.5]]}}, "notes_on_the_results": {"notes": ["No lower state came from starting with parallel spins."]}, "run_times": {"relaxation_and_ground_state": ["The learned potential PET-MAD, first guess at the structure, which DFT may not use (10 atoms): 16 s on 4 vCPUs (AMD EPYC).", "r²SCAN single point, 5 runs (10 atoms): from 12 s (144 k-points, light settings) to 26 s (144 k-points, spin-polarised, light settings) on 4 vCPUs (AMD EPYC), summing to 1.8 min.", "r²SCAN relaxation, 2 runs (10 atoms): 16 s (192 k-points, 5 steps) and 21 s (384 k-points, 6 steps) on 16 vCPUs (AMD EPYC).", "r²SCAN single point with band energies (10 atoms, 196 k-points, bands at 121 k-points): 16 s on 16 vCPUs (AMD EPYC).", "r²SCAN single point with density of states (10 atoms, 147 k-points, 1,176-point k-mesh for the density of states): 21 s on 16 vCPUs (AMD EPYC).", "r²SCAN+SOC single point with density of states (10 atoms, 147 k-points, 1,176-point k-mesh for the density of states): 45 s on 16 vCPUs (AMD EPYC).", "Together these used 40 vCPU-minutes."]}}